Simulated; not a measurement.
{"formula": "FeGe", "space_group": "P6/mmm", "property": "relaxed structure and ground state", "method": {"name": "LAK", "program": "VASP 6.6.1", "in_general": "The crystal is relaxed with density functional theory in VASP, a plane-wave PAW code, using LAK, a meta-GGA functional, with spin. DFT starts from a learned potential's guess (PET-MAD or PET-OMat) where that lies near the starting structure, and from the starting structure too where the guess goes far. A few collinear magnetic orders are tried wherever a moment survives, and the relaxation keeps the starting symmetry unless such an order lowers it. All this is at 0 K, for perfectly ordered crystals, without zero-point energy, spin–orbit coupling, a Hubbard U or long-range dispersion forces. VASP gives the energies, forces and stresses, and our own optimiser moves the atoms and the cell, with the stress corrected for the finite cutoff."}, "values": {"volume_Å3_per_atom": 15.92, "density_g_per_cm3": 6.7, "formation_energy_eV_per_atom": 0.146, "band_gap_eV": 0.0, "magnetic_order": "ferromagnetic", "net_spin_moment_μB_per_formula_unit": 2.58, "largest_atomic_spin_moment_μB": 2.79}, "structure": {"cell": {"a": 5.089, "c": 4.258}, "sites": [["Fe", "3f", 0.5, 0, 0], ["Ge", "1a", 0, 0, 0], ["Ge", "2d", "1/3", "2/3", 0.5]], "relaxed_in": "LAK", "starting_structure": "a calculated one from the Materials Project", "before_relaxation": {"space_group": "P6/mmm", "cell": {"a": 4.998, "c": 4.116}, "sites": [["Fe", "3f", 0.5, 0, 0], ["Ge", "1a", 0, 0, 0], ["Ge", "2d", "1/3", "2/3", 0.5]]}}, "notes_on_the_results": {"notes": ["Relaxed FeGe: space group P6/mmm, 6 atoms in the primitive cell, 15.92 Å³ per atom, 6.70 g/cm³", "Neighbours: Fe has 4 Fe at 2.54 Å and 6 Ge (2 at 2.54 and 4 at 2.59 Å). Ge1 has 6 Fe at 2.54 Å. Ge2 has 6 Fe at 2.59 Å and 3 Ge at 2.94 Å.", "Formation energy: 0.146 eV per atom, from ferromagnetic bcc Fe (space group Im-3m) and Ge (space group Fd-3m).", "Magnetism: ferromagnetic, with a net moment of 2.58 μB per formula unit (μ₀M = 0.944 T). The moments within atomic spheres, whose radii are about 0.4 of each atom's shortest bond and so grow with it, are Fe 2.79, Ge1 −0.09, Ge2 −0.04 μB.", "This is the lowest state found from nine collinear starts. On the structure relaxed from parallel spins, rougher runs with fewer k-points give the states these energies in meV per Fe, by the share of Fe–Fe pairs that are opposed: parallel, 0; none at 2.55 Å, all at 4.26 Å and none at 4.42 Å, +8.2; 1/3 at 2.55 Å, all at 4.26 Å and 2/3 at 4.42 Å, +98; 1/3 at 2.55 Å, none at 4.26 Å and 2/3 at 4.42 Å, +181. The list leaves out further states, from +185 up.", "Band gap (LAK): none, so it is a metal. The density of states at the Fermi level, averaged over about 0.1 eV, is 0.42 per eV per atom. Its spin polarisation is 10%, in favour of the minority spin."]}, "run_times": {"this_calculation": ["VASP, LAK single point, 6 runs: from 2.0 min (6 atoms, 80 k-points, spin-polarised, light settings) to 15 min (12 atoms, 144 k-points, spin-polarised, light settings) on 4 vCPUs (AMD EPYC), summing to 46 min.", "VASP, LAK single point, 7 runs (spin-polarised): from 6.5 min (12 atoms, 144 k-points, light settings) to 23 min (12 atoms, 384 k-points) on 16 vCPUs, summing to 78 min.", "The learned potential PET-OMat, finite-difference Hessian to precondition DFT's relaxation, 5 runs: from 9 s (6 atoms) to 12 s (12 atoms) on 4 vCPUs (AMD EPYC), summing to 51 s.", "VASP, LAK relaxation, 5 runs (spin-polarised): from 13 min (6 atoms, 768 k-points, 3 steps) to 95 min (12 atoms, 144 k-points, 6 steps) on 16 vCPUs, summing to 2.9 h.", "VASP, LAK single point with band energies (6 atoms, 768 k-points, bands at 136 k-points, spin-polarised): 9.1 min on 16 vCPUs (AMD EPYC).", "Together these used 73 vCPU-hours."]}}